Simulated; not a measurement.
{"material": "amorphous Al₅₆Ti₃₈Si₆ oxide", "family": "amorphous high-κ oxides", "design": {"base": "Al", "second": "Ti", "second_percent": 38, "third": "Si", "third_percent": 6, "fourth": null, "fourth_percent": 0, "nitrogen": 0}, "nominal_atomic_percent": {"Al": 20.59, "O": 63.24, "Si": 2.21, "Ti": 13.97}, "method": "One cell of this glass, which learned potentials quenched from the melt and DFT then relaxed. One cell's values scatter about the glass's. Springs kept the hot anions from pairing. So fast a quench leaves more disorder than a real glass has, and the composition may really crystallise or unmix. VASP then calculated the cells in r²SCAN+rVV10 at one k-point, without spin. A cell counts as relaxed if no force is over 0.15 eV/Å. A learned potential proposes how the ions follow a strain or a field, and directions in which it slides are pinned. That can leave one cell's modulus a fifth too high. The moduli are Voigt's averages, an upper bound. Neighbours are counted within 1.32 times the cation's usual distance to its three nearest anions, and their means are over the cations. The mean bond length averages each kind of bond's median. The formation energy is from the elements' crystals and molecules, whose runs had their own cutoff and k-meshes, with no correction. The electrons' responses are plain r²SCAN's. The spectrum is of independent electrons on a finer mesh, with the empty bands raised by HSE06's shift. Tauc's line is fitted where α is 30,000 to 200,000 per cm, and no gap is given where it ends well below the cells' lowest transitions. The index is at 633 nm, from ε∞ in a finite field, with that spectrum's dispersion.", "check_against_measurements": {"summary": "Against measurements on dense films and bulk glasses of oxides and oxynitrides, this method's mean error, and its root-mean-square error in a change, were: density 1% low and 5% (45 cases); Young's modulus 18% low and 21% (29 cases); index 1% high and 3% (34 cases); dielectric constant κ 3% low and 37% (76 cases); Tauc gap 13% low and 23% (31 cases, and 1 with no value). Over amorphous materials of all sorts, they were 1% high and 2% for 50 bond lengths, and 1% high and 13% for 53 coordination numbers. No formation energy or thermal conductivity was compared.", "properties": {"density": {"bar": "met", "least_change_taken_as_resolved": "12%"}, "Young's modulus": {"bar": "missed, with an error in a change of 21% (23% among films), against a bar of 11% and 64% for predicting no change", "least_change_taken_as_resolved": "26%"}, "refractive index": {"bar": "missed, with an error in a change of 4.1% among films, against a bar of 3.5% and 19% for predicting no change", "least_change_taken_as_resolved": "7%"}, "dielectric constant κ": {"bar": "missed, with an error in a change of 37% (45% among films), against a bar of 15% and 90% for predicting no change", "least_change_taken_as_resolved": "57%"}, "Tauc gap": {"bar": "missed, with an error in a change of 23%, against a bar of 9% and 39% for predicting no change", "least_change_taken_as_resolved": "26%"}, "mean bond length": {"bar": "missed, with an error in a change of 2.7% among films, against a bar of 2% and 22% for predicting no change", "least_change_taken_as_resolved": "4%"}, "mean coordination number": {"bar": "missed, with an error in a change of 13% (15% among films), against a bar of 10% and 69% for predicting no change", "least_change_taken_as_resolved": "17%"}}}, "atoms_in_the_cell": {"Al": 20, "O": 62, "Si": 2, "Ti": 14}, "density_g_per_cm3": 3.649, "youngs_modulus_gpa": 162.373, "mean_coordination": 5.111, "mean_bond_length_angstrom": 1.866, "formation_energy_ev_per_atom": -3.239, "static_dielectric_constant": 15.27, "refractive_index": 2.029, "tauc_gap_ev": 4.266, "bulk_modulus_gpa": 133.026, "shear_modulus_gpa": 62.616, "electronic_dielectric_constant": 3.947, "hse06_gap_between_levels_at_gamma_ev": 3.99, "failures": [], "structure_from_the_learned_potential": {"cubic_cell_side_angstrom": 10.091, "positions_angstrom": {"Al": [[2.934, 0.707, 7.451], [0.556, 2.069, 5.539], [0.685, 1.525, 2.427], [2.609, 3.714, 7.713], [3.143, 2.288, 4.6], [4.268, 5.717, 1.743], [2.329, 8.029, 7.17], [3.565, 5.418, 5.16], [4.211, 7.927, 9.274], [5.248, 4.108, 9.306], [10.07, 0.111, 8.138], [5.518, 2.44, 6.724], [9.671, 4.565, 7.946], [2.143, 5.638, 9.596], [5.289, 1.128, 9.51], [0.771, 6.783, 4.664], [6.499, 6.536, 0.494], [1.361, 1.749, 10.012], [9.193, 4.836, 0.937], [3.681, 0.031, 1.468]], "O": [[8.267, 6.356, 0.796], [0.447, 5.884, 0.167], [3.648, 0.82, 3.257], [4.222, 1.714, 0.852], [1.315, 4.793, 8.196], [4.851, 1.834, 5.182], [7.419, 4.294, 4.0], [1.261, 2.89, 1.265], [6.618, 9.834, 6.782], [9.971, 7.493, 3.161], [9.048, 2.405, 4.537], [7.156, 7.2, 6.494], [1.829, 0.506, 1.234], [6.338, 2.679, 9.438], [9.217, 6.309, 8.168], [6.929, 0.617, 0.094], [2.188, 2.106, 8.494], [7.267, 7.458, 3.846], [8.804, 8.967, 5.424], [9.683, 0.954, 6.62], [5.197, 7.26, 7.913], [4.638, 6.833, 0.468], [0.442, 8.43, 0.648], [0.817, 7.474, 6.369], [6.429, 5.432, 9.197], [6.718, 8.199, 0.005], [9.978, 4.671, 2.544], [9.803, 1.245, 9.472], [8.115, 9.208, 1.918], [9.342, 5.961, 5.257], [0.087, 3.565, 6.435], [7.327, 0.629, 4.043], [7.793, 3.651, 1.419], [3.353, 7.089, 5.803], [8.995, 1.715, 1.889], [4.204, 6.272, 3.498], [4.861, 4.122, 1.034], [2.615, 7.232, 8.789], [3.141, 3.838, 5.969], [3.649, 3.428, 3.152], [4.259, 9.645, 9.82], [3.525, 4.511, 9.03], [3.811, 9.205, 7.087], [6.117, 5.841, 2.107], [5.034, 8.96, 4.677], [5.515, 9.676, 2.058], [9.122, 8.726, 8.279], [5.37, 4.025, 7.447], [1.881, 5.41, 4.234], [0.238, 10.056, 3.207], [5.957, 2.229, 2.71], [1.387, 2.48, 3.858], [5.423, 5.526, 5.472], [1.843, 8.235, 4.172], [9.088, 3.778, 9.455], [3.099, 8.515, 2.129], [4.58, 1.482, 7.896], [7.925, 4.636, 7.001], [2.234, 1.401, 5.917], [2.538, 5.399, 1.401], [7.216, 2.211, 6.449], [1.616, 9.645, 7.921]], "Si": [[6.8, 9.402, 1.05], [4.631, 2.844, 1.972]], "Ti": [[8.709, 4.265, 5.423], [9.016, 7.572, 6.774], [8.113, 2.341, 0.098], [9.433, 7.322, 9.818], [7.85, 2.56, 3.072], [3.572, 7.996, 3.958], [1.175, 8.772, 2.275], [5.391, 0.569, 3.842], [7.969, 0.723, 5.846], [5.505, 8.489, 6.523], [6.402, 5.928, 3.871], [8.64, 8.683, 3.576], [1.596, 4.324, 2.654], [6.306, 5.682, 7.311]]}}, "structure_relaxed_by_dft": {"cubic_cell_side_angstrom": 10.091, "positions_angstrom": {"Al": [[2.937, 0.692, 7.442], [0.561, 2.056, 5.527], [0.675, 1.534, 2.421], [2.596, 3.713, 7.712], [3.151, 2.245, 4.565], [4.271, 5.727, 1.756], [2.325, 8.022, 7.179], [3.552, 5.408, 5.162], [4.208, 7.925, 9.269], [5.246, 4.111, 9.312], [10.073, 0.103, 8.138], [5.506, 2.439, 6.712], [9.652, 4.557, 7.941], [2.136, 5.628, 9.599], [5.287, 1.128, 9.501], [0.764, 6.794, 4.657], [6.502, 6.536, 0.507], [1.368, 1.755, 10.008], [9.195, 4.841, 0.947], [3.685, 0.033, 1.468]], "O": [[8.271, 6.357, 0.807], [0.446, 5.894, 0.186], [3.657, 0.82, 3.252], [4.231, 1.715, 0.85], [1.295, 4.773, 8.214], [4.858, 1.834, 5.163], [7.42, 4.309, 4.007], [1.264, 2.906, 1.253], [6.63, 9.791, 6.793], [9.959, 7.508, 3.162], [9.05, 2.413, 4.519], [7.15, 7.178, 6.476], [1.83, 0.519, 1.242], [6.335, 2.685, 9.445], [9.196, 6.302, 8.181], [6.931, 0.616, 0.081], [2.193, 2.097, 8.483], [7.243, 7.514, 3.839], [8.812, 8.954, 5.435], [9.687, 0.955, 6.621], [5.193, 7.229, 7.913], [4.642, 6.834, 0.468], [0.446, 8.449, 0.646], [0.816, 7.464, 6.375], [6.442, 5.428, 9.21], [6.729, 8.194, 10.09], [9.962, 4.658, 2.567], [9.81, 1.246, 9.466], [8.139, 9.218, 1.899], [9.33, 5.991, 5.246], [0.103, 3.567, 6.415], [7.335, 0.592, 4.056], [7.777, 3.677, 1.418], [3.334, 7.085, 5.804], [8.995, 1.737, 1.878], [4.186, 6.279, 3.502], [4.871, 4.138, 1.039], [2.612, 7.22, 8.794], [3.14, 3.837, 5.98], [3.65, 3.428, 3.15], [4.263, 9.639, 9.825], [3.524, 4.505, 9.026], [3.818, 9.18, 7.113], [6.119, 5.865, 2.134], [5.012, 8.969, 4.687], [5.529, 9.678, 2.06], [9.123, 8.722, 8.275], [5.397, 4.025, 7.447], [1.872, 5.417, 4.23], [0.235, 10.075, 3.214], [5.971, 2.229, 2.707], [1.392, 2.485, 3.846], [5.408, 5.544, 5.471], [1.823, 8.259, 4.183], [9.084, 3.786, 9.469], [3.093, 8.523, 2.142], [4.583, 1.473, 7.881], [7.948, 4.61, 6.97], [2.238, 1.375, 5.895], [2.54, 5.39, 1.403], [7.203, 2.172, 6.461], [1.616, 9.635, 7.916]], "Si": [[6.815, 9.403, 1.042], [4.641, 2.85, 1.969]], "Ti": [[8.748, 4.275, 5.393], [9.02, 7.562, 6.775], [8.115, 2.338, 0.102], [9.434, 7.328, 9.825], [7.843, 2.617, 3.057], [3.554, 7.995, 3.974], [1.169, 8.783, 2.279], [5.42, 0.554, 3.839], [7.971, 0.697, 5.863], [5.508, 8.46, 6.519], [6.411, 5.965, 3.9], [8.633, 8.717, 3.574], [1.594, 4.316, 2.651], [6.314, 5.677, 7.327]]}}, "run_times": ["melt and quench on the learned potential PET-MAD-S 1.6 (with VASP's single points, to correct its pressure), 6 runs (98 to 103 atoms): 8,759 to 9,014 s each on 4 vCPUs (AMD EPYC).", "r²SCAN+rVV10 relaxation in VASP, 6 runs (98 to 103 atoms): 699 to 3,968 s each on 16 vCPUs (AMD EPYC, Intel Xeon).", "r²SCAN response to a field in VASP, 4 runs (98 atoms): 672 to 1,204 s each on 16 vCPUs (AMD EPYC, Intel Xeon).", "r²SCAN+rVV10 force constants in VASP, 4 runs (98 atoms): 483 to 634 s each on 16 vCPUs (AMD EPYC, Intel Xeon).", "r²SCAN+rVV10 elastic constants in VASP, 6 runs (98 to 103 atoms): 1,210 to 3,445 s each on 16 vCPUs (AMD EPYC).", "HSE06 levels in VASP, 4 runs (98 atoms): 116 to 221 s each on 16 vCPUs (AMD EPYC, Intel Xeon).", "r²SCAN optical spectrum in VASP, 4 runs (98 atoms): 561 to 776 s each on 16 vCPUs (AMD EPYC, Intel Xeon)."]}